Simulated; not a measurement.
{"formula": "PdPt2Bi4", "space_group": "C2/m", "property": "optical response and colour of a metal", "method": {"name": "r²SCAN+rVV10", "program": "dft", "known_error": "In our tests on 21 metals, its reflectance near 633 nm missed the measured one by 4 percentage points in the median, but by 19 to 28 in copper, TiN and AuAl₂, and in an earlier test by 38 in VN."}, "notes": ["The spectrum is that of independent particles, without local fields or spin–orbit coupling. The free electrons' damping isn't calculated, but taken as 0.1 eV. The transitions between bands are smeared by 0.1 eV, and their lifetimes, which would smooth peaks and dips, are left out.", "A reflectance is a flat surface's at normal incidence, and the colour is that of its mirror reflection in daylight. They and ε are means over polarisations. The film is free-standing and has that mean ε, and the sunlight is AM1.5G. The sphere is far smaller than the wavelength, and a value for a range is a mean over photon energy.", "The lowest plasmon is taken as the first energy at which ε₁ rises through zero with an ε₂ under 2, or under 5 if that zero is sharp. The strongest peak of energy loss can lie far higher. Over 8 eV ε₁ often grazes zero, so the plasmon can be many eV wide, and another zero could have counted. Its energy hasn't been tested against measurement."], "structure": {"cell": {"a": 13.273, "b": 4.215, "c": 7.175, "beta": 121.36}, "sites": [["Pd", "2a", 0, 0, 0], ["Pt", "4i", 0.2537, 0, 0.2663], ["Bi", "4i", 0.1206, 0, 0.4659], ["Bi", "4i", 0.3692, 0, 0.0349]], "relaxed_in": "r²SCAN+rVV10", "starting_structure": "a calculated one from the Alexandria database"}, "values": {"unscreened_plasma_energy_of_free_electrons_eV": 5.36, "least_unscreened_plasma_energy_over_polarisations_eV": 4.24, "polarisation_of_plasmon_and_onset": "in the direction in which the crystal conducts best", "lowest_plasmon_eV": 15.41, "interband_onset_eV": null, "reflectance_percent": {"450 nm": 57, "550 nm": 66, "633 nm": 68, "650 nm": 69}, "permittivity_at_633_nm": {"ε1": -13, "ε2": 20}, "interband_ε2": {"0.5 eV": 94, "0.75 eV": 70, "1 eV": 54, "1.25 eV": 36, "1.5 eV": 28, "2 eV": 19, "3 eV": 11, "5 eV": 6.2}, "plasmonic_quality_−ε1/ε2_at_633_nm": 0.64, "colour_CIELAB": {"L*": 85, "a*": 0, "b*": 7, "C*": 7}, "sunlight_absorbed_by_an_opaque_piece_percent": 30, "daylight_through_a_10_nm_film_percent": 24, "width_of_hyperbolic_range_eV": 0.0, "absorption_of_a_small_sphere_in_water_um2_per_um3": {"400 to 700 nm": 17, "700 to 1350 nm": 3.5}, "mean_interband_ε2_from_800_to_2500_nm": 54}, "ground_state": {"method": "r²SCAN+rVV10", "program": "dft", "energy_above_hull_meV_per_atom": 16, "magnetic_order": "none"}, "notes_on_the_results": {"notes": ["The free electrons' plasma energy is 5.36 eV (6.0 along b, 5.7 at 4° from c and 4.2 nearly perpendicular to the bc plane). The plasmon is given for light polarised in the direction in which the crystal conducts best. With the transitions between bands, the lowest plasmon lies at 15.41 eV, where that polarisation's ε₁ rises through zero and ε₂, with the free electrons' part, is 1.1.", "For light polarised in the direction in which the crystal conducts best, the ε₂ of the transitions between bands is already over 1 at 0.3 eV, the lowest energy that is looked at, so no onset is given. A clear window, in which it stays under 1 just above the plasmon, is looked for only where the plasmon lies under 5 eV.", "At 633 nm, depending on the polarisation, the reflectance runs from 62 to 72%, a contrast of 10 points.", "The absorption of a small sphere of it in water has no strong, clear peak between 0.5 and 5 eV, but rises to 85 μm² per μm³ by 5 eV. The sphere's plasmon needs ε₁ near −3.5 and a small ε₂."]}, "run_times": {"this_property": ["r²SCAN+rVV10 single point with independent-particle optics (7 atoms, 360 k-points, 122 bands, k·p interpolation between the k-points): 47 s on 16 vCPUs (AMD EPYC)."]}}